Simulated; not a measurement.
{"formula": "Yb3Cu4Si4", "space_group": "Immm", "property": "electric field gradients and quadrupole couplings", "method": {"name": "r²SCAN", "program": "dft", "known_error": "In our tests on 74 crystals, none a known magnet or with a U, 83 quadrupole couplings lay typically 10% from the measured ones, but small ones can be far off, and in four salts with nearly degenerate d orbitals Fe's Mössbauer splittings were mostly 1.6 to 3 times too large."}, "notes": ["The gradients are for atoms at rest. Vzz is the tensor's principal value of largest size. A coupling is the size of eQVzz/h, for the isotope's tabulated quadrupole moment Q (Stone, IAEA, INDC(NDS)-0833, 2021). A site's number counts its element's sites in the structure's order.", "Spin–orbit coupling is left out, which can move the gradients at and beside Yb. In our tests it moved some heavy elements' by next to nothing, and Bi's in Bi₂Se₃ by over half.", "The remaining notes are on the crystal's structure and ground state.", "r²SCAN binds trivalent Yb too weakly, by about 0.6 eV for each Yb atom beyond its usual error, and divalent YbCl₂ by 0.4, in our tests against measurement. It also puts Yb's filled 4f levels too high, which narrows the gap of a compound of divalent Yb or closes it.", "r²SCAN can give a metal moments that are too large, or that the real one lacks, and can choose the wrong order."], "caution": "Some of these results are doubtful; see the notes after them.", "structure": {"cell": {"a": 4.105, "b": 6.53, "c": 13.515}, "sites": [["Yb", "2a", 0, 0, 0], ["Yb", "4j", 0.5, 0, 0.3707], ["Cu", "8l", 0, 0.3096, 0.3303], ["Si", "4h", 0, 0.1819, 0.5], ["Si", "4i", 0, 0, 0.2173]], "relaxed_in": "r²SCAN", "starting_structure": "a calculated one from the Materials Project"}, "values": {"sites": {"Yb1": {"Vzz_1e21_V_per_m2": null}, "Yb2": {"Vzz_1e21_V_per_m2": null}, "Cu": {"Vzz_1e21_V_per_m2": -2.02, "asymmetry": 0.68, "Vzz_axis": "at 34° to its shortest bond (to Si)", "isotope": "63Cu", "quadrupole_coupling_size_MHz": 10.8, "highest_NQR_line_MHz": 5.78}, "Si1": {"Vzz_1e21_V_per_m2": -1.57, "asymmetry": 0.77}, "Si2": {"Vzz_1e21_V_per_m2": 2.48, "asymmetry": 0.28}}}, "ground_state": {"method": "r²SCAN", "program": "dft", "energy_above_hull_meV_per_atom": 22, "magnetic_order": "ferrimagnetic", "kind_of_order_is_decided_in_this_method": false}, "notes_on_the_results": {"notes": ["In 10²¹ V/m², Vzz comes out as −15.0 (asymmetry 0.52) at Yb1 and +7.62 (asymmetry 0.46) at Yb2. That isn't given as a value, since the f shell may be partly filled, and this calculation can't be relied on for which of its orbitals are filled.", "At Si1 and Si2, a coarser mesh of k-points may change the gradient by up to a quarter, or by 0.04 × 10²¹ V/m² where it is small.", "The gradients are those of the magnetic state, whose order, uneven filling of the orbitals or slight distortion can give a site a gradient or an asymmetry that the structure's symmetry forbids. Where it makes a site's atoms differ, the largest is given. Vzz runs from −15.0 to −7.5 at Yb1. An NQR line leaves out the hyperfine field of that order, which would split it.", "The remaining notes are on the crystal's structure and ground state.", "The magnetic order is undecided, since the runs disagree on how the lowest states rank.", "Spin–orbit coupling takes the ground state's density of states at the Fermi level from 1.28 to 1.61 per eV per atom. So large a change may come from a sharp peak, and is then unreliable.", "Spin–orbit coupling takes the ground state's largest spin moment from 0.43 to 0.27 μB."]}, "run_times": {"this_property": ["r²SCAN single point with electric field gradients, with its SCF unconverged, 2 runs (22 atoms, spin-polarised): 8.1 min (294 k-points) and 13 min (576 k-points) on 16 vCPUs (AMD EPYC).", "r²SCAN single point with electric field gradients, 2 runs (22 atoms, spin-polarised): 25 min (294 k-points) and 25 min (576 k-points) on 32 vCPUs (AMD EPYC).", "r²SCAN single point, with its SCF unconverged (22 atoms, 288 k-points, spin-polarised): 9.3 min on 16 vCPUs (AMD EPYC).", "r²SCAN single point (22 atoms, 288 k-points, spin-polarised): 18 min on 32 vCPUs (AMD EPYC).", "Together these used 45 vCPU-hours."]}}